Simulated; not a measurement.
{"formula": "Sr2MgAu4Zn3", "space_group": "P-4m2", "property": "plasma frequency and Fermi velocity", "method": {"name": "r²SCAN", "program": "The DFT code and BoltzTraP2 26.3.1", "known_error": "In our tests on 28 metals, its plasma frequencies missed the measured ones by 13% in the median and were mostly too high, most of all in the magnets Fe and FeSn, at 1.7 and 2.6 times the measured."}, "notes": ["BoltzTraP2 interpolated the bands from 234 irreducible k-points. The sums over the Fermi surface are at 300 K, without spin–orbit coupling. The plasma frequency is Drude's, unscreened. All electrons are taken to have one mean free path λ, which isn't calculated. Correlations that make electrons heavier are left out."], "structure": {"cell": {"a": 4.517, "c": 10.703}, "sites": [["Sr", "2g", 0, 0.5, 0.2641], ["Mg", "1a", 0, 0, 0], ["Au", "1c", 0.5, 0.5, 0.5], ["Au", "1d", 0, 0, 0.5], ["Au", "2g", 0, 0.5, 0.8619], ["Zn", "1b", 0.5, 0.5, 0], ["Zn", "2g", 0, 0.5, 0.622]], "relaxed_in": "r²SCAN", "starting_structure": "a calculated one from the Alexandria database"}, "values": {"plasma_frequency_eV": 5.12, "rms_fermi_velocity_1e5_m_per_s": 7.22, "resistivity_times_mean_free_path_1e-16_ohm_m2": 14.6, "lowest_plasma_frequency_eV": 4.38, "highest_plasma_frequency_eV": 5.45, "resistivity_times_mean_free_path_along_best_axis_1e-16_ohm_m2": 12.6, "resistivity_times_mean_free_path_along_worst_axis_1e-16_ohm_m2": 21.4}, "ground_state": {"method": "r²SCAN", "program": "dft", "energy_above_hull_meV_per_atom": 21, "magnetic_order": "none"}, "notes_on_the_results": {"notes": ["The plasma frequency is 5.45 eV in the ab plane and 4.38 along c, with a root mean square of 5.12. On their own k-mesh, these sums have 0.42 states per eV and atom at the Fermi level.", "The resistivity times λ is 12.6 × 10⁻¹⁶ Ω m² in the ab plane and 21.4 along c, with a harmonic mean of 14.6."]}, "run_times": {"this_property": ["r²SCAN single point with band energies (10 atoms, 196 k-points, bands at 42 k-points): 35 s on 4 vCPUs (AMD EPYC).", "r²SCAN single point with band energies, 4 runs (10 atoms, 196 k-points): from 13 s (bands at 105 k-points) to 37 s (bands at 320 k-points) on 16 vCPUs (AMD EPYC), summing to 1.7 min.", "BoltzTraP2, band interpolation and Boltzmann transport, 3 runs (10 atoms, 10 bands): from 12 s (234 irreducible k-points) to 16 s (105 irreducible k-points) on 4 vCPUs (AMD EPYC), summing to 44 s.", "Together these used 32 vCPU-minutes."]}}